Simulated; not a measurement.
{"formula": "BeP2N4", "space_group": "R-3", "property": "relaxed structure and formation energy", "method": {"name": "r²SCAN", "program": "dft", "known_error": "On compounds other than oxides and halides in our tests, it missed measured formation enthalpies by 0.06 eV per atom and volumes by 1.6% on average. Its competing phases and elements may have used any of our builds. Put on one zero, their energies agreed within 0.13 meV per atom in nine of ten, but about one magnetic run in fifty ended in another state."}, "notes": ["A learned potential took the relaxation's first steps, and DFT finished it. No distortion of lower symmetry was looked for, except any that an order of spins or orbitals brings, so the crystal may be unstable against one.", "The hull is built from a list of measured and predicted phases of these elements, in the same method. Most of those were relaxed by a learned potential and then loosely by DFT, which in a few left the potential's cell as it was.", "A label such as P1 counts that element's sites, in the structure's order.", "The formation energy is relative to hcp Be, black P (measured enthalpies usually start from red P or else from white P, which lies higher) and N₂ molecules.", "Our list of phases has no other structure of this formula, so none was compared.", "The gap in r²SCAN is typically 20 to 30% too narrow, by our tests."], "values": {"formation_energy_eV_per_atom": -0.853, "energy_above_hull_meV_per_atom": 0, "cohesive_energy_eV_per_atom": 5.1, "band_gap_eV": 4.72, "gap_is_direct": false, "least_direct_gap_eV": 5.0, "density_g_per_cm3": 3.25, "volume_Å3_per_atom": 9.26, "magnetic_order": "none", "dimensions_of_bonding": 3, "is_polar": false, "nearest_neighbours_Å": {"P–N": 1.62, "Be–N": 1.72}, "neighbours": {"Be": "4 N (2 at 1.72, 1 at 1.74 and 1 at 1.75 Å) [BeN₄ tetrahedron, angles 107 to 115°]", "P1 and P2": "4 N at 1.62 to 1.64 Å", "N1, N2, N3 and N4": "2 P at 1.62 to 1.64 Å and 1 Be at 1.72 to 1.75 Å"}, "shortest_distances_of_other_pairs_Å": {"Be–Be": 3.75}, "lowest_mixture_of_other_formulas": [{"formula": "P3N5", "space_group": "C2/c", "share_of_atoms": 0.571, "formation_energy_eV_per_atom": -0.421, "structure_is_from": "the Materials Project"}, {"formula": "Be2PN3", "space_group": "Cmc2_1", "share_of_atoms": 0.429, "formation_energy_eV_per_atom": -1.169, "structure_is_by_analogy": true}], "energy_above_that_mixture_meV_per_atom": -111}, "structure": {"cell": {"a": 12.703, "c": 8.348}, "sites": [["Be", "18f", 0.018, 0.2116, 0.2498], ["P", "18f", 0.0133, 0.2094, 0.9172], ["P", "18f", 0.0184, 0.2127, 0.5828], ["N", "18f", 0.0009, 0.6631, 0.7507], ["N", "18f", 0.0803, 0.2042, 0.7515], ["N", "18f", 0.0893, 0.2114, 0.0748], ["N", "18f", 0.0943, 0.2125, 0.4253]], "relaxed_in": "r²SCAN", "before_relaxation": {"source": "a calculated one from the Materials Project", "space_group": "R-3", "cell": {"a": 12.778, "c": 8.391}, "sites": [["Be", "18f", 0.0178, 0.2116, 0.2499], ["P", "18f", 0.013, 0.2092, 0.9172], ["P", "18f", 0.0184, 0.2127, 0.5829], ["N", "18f", 0.0009, 0.6631, 0.7506], ["N", "18f", 0.0802, 0.204, 0.7516], ["N", "18f", 0.0889, 0.2111, 0.0751], ["N", "18f", 0.0942, 0.2122, 0.4252]]}}, "notes_on_the_results": {"notes": ["Through its 4 N, Be shares corners with 8 P. Through its 4 N, each P shares corners with 4 Be and 4 P (P–N–P 116 to 128°).", "The relaxed crystal is itself among the listed phases, one from the Materials Project, and the Materials Project or the COD lists a sample in its space group.", "No moments survive from a start with parallel spins.", "The band gap is indirect, from a point near k = (0, 0, 0.58) to Γ. The least direct gap lies at a point near k = (0, 0, 0.11). Here k is in the reciprocal axes of the conventional cell."]}, "run_times": {"relaxation_and_ground_state": ["The learned potential PET-MAD, first guess at the structure, which DFT may not use (42 atoms): 15 s on 4 vCPUs (Intel Xeon).", "r²SCAN single point, 2 runs (42 atoms): 7 s (3×3×3 k-mesh, spin-polarised) and 14 s (5×5×5 k-mesh) on 16 vCPUs (AMD EPYC).", "r²SCAN relaxation (42 atoms, 3×3×3 k-mesh, 5 steps): 6 s on 16 vCPUs (AMD EPYC).", "r²SCAN single point with band energies, 3 runs (42 atoms, 3×3×3 k-mesh): from 6 s (bands at 10 k-points) to 15 s (bands at 51 k-points) on 16 vCPUs (AMD EPYC), summing to 27 s.", "Together these used 15 vCPU-minutes."]}}